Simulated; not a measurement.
{"material": "amorphous Si₃₉C₂₉H₁₈N₁₄ at 1.949 g/cm³", "family": "covalent amorphous films", "design": {"base": "Si", "second": "H", "second_percent": 18, "third": "N", "third_percent": 14, "fourth": "C", "fourth_percent": 29, "packing": 76}, "nominal_atomic_percent": {"C": 29.0, "H": 18.0, "N": 14.0, "Si": 39.0}, "method": "One cell of this glass, which learned potentials quenched from the melt and DFT then relaxed. One cell's values scatter about the glass's. Springs hindered gas molecules from forming while it was hot, and where there is Si they also hinder any O from bonding to C or H. The density is an input. So fast a quench leaves far more dangling bonds than a real film has, and the composition may really crystallise or unmix. VASP then calculated the cells in r²SCAN+rVV10 at one k-point, without spin. A cell counts as relaxed if no force is over 0.15 eV/Å. A learned potential proposes how the ions follow a strain or a field, and directions in which it slides are pinned. That can leave one cell's modulus a fifth too high. The moduli are Voigt's averages, an upper bound. Neighbours are counted within 0.4 Å of the sum of their covalent radii but not across four-membered rings, and their means are over the atoms other than hydrogen. The mean bond length averages each kind of bond's median, and leaves out bonds to hydrogen. The formation energy is from the elements' crystals and molecules, whose runs had their own cutoff and k-meshes, with no correction. The electrons' responses are plain r²SCAN's. The spectrum is of independent electrons on a finer mesh, with the empty bands raised by HSE06's shift. The index is at 633 nm, from ε∞ in a finite field, with that spectrum's dispersion. A defect's absorption can pull a cell's index below √ε∞.", "check_against_measurements": {"summary": "Against measurements on deposited films, at their measured densities, this method's mean error, and its root-mean-square error in a change, were: Young's modulus 15% high and 31% (9 cases, and 4 with no value); index 31% high and 76% (10 cases, and 7 with no value); dielectric constant κ 4% low and 23% (13 cases, and 1 with no value). Over amorphous materials of all sorts, they were 1% high and 2% for 50 bond lengths, and 1% high and 13% for 53 coordination numbers. The index did no better than predicting no change. No formation energy or thermal conductivity was compared.", "properties": {"Young's modulus": {"bar": "missed, with an error in a change of 31%, against a bar of 22% and 143% for predicting no change", "least_change_taken_as_resolved": "37%"}, "dielectric constant κ": {"bar": "missed, with an error in a change of 23%, against a bar of 15% and 40% for predicting no change", "least_change_taken_as_resolved": "27%"}, "mean bond length": {"bar": "missed, with an error in a change of 2.7% among films, against a bar of 2% and 22% for predicting no change", "least_change_taken_as_resolved": "4%"}, "mean coordination number": {"bar": "missed, with an error in a change of 13% (15% among films), against a bar of 10% and 69% for predicting no change", "least_change_taken_as_resolved": "17%"}}, "failed": {"refractive index": "an error in a change of 76%, against a bar of 3.5% and 18% for predicting no change"}}, "atoms_in_the_cell": {"C": 33, "H": 20, "N": 16, "Si": 44}, "density_g_per_cm3": 1.949, "youngs_modulus_gpa": 112.819, "mean_coordination": 3.742, "mean_bond_length_angstrom": 1.865, "formation_energy_ev_per_atom": -0.136, "pressure_gpa": -4.592, "static_dielectric_constant": 6.577, "refractive_index": 2.088, "bulk_modulus_gpa": 56.418, "shear_modulus_gpa": 48.349, "electronic_dielectric_constant": 4.08, "hse06_gap_between_levels_at_gamma_ev": 2.5, "failures": [], "structure_from_the_learned_potential": {"cubic_cell_side_angstrom": 11.693, "positions_angstrom": {"C": [[3.694, 5.928, 1.207], [5.839, 4.686, 10.941], [3.902, 5.138, 4.434], [0.917, 6.48, 2.842], [8.386, 9.982, 0.423], [0.56, 1.312, 8.627], [0.392, 7.586, 5.796], [8.307, 3.785, 9.14], [7.603, 6.21, 8.246], [7.059, 5.363, 4.812], [5.503, 3.737, 2.441], [5.453, 4.764, 7.736], [2.635, 5.841, 7.156], [8.969, 9.017, 9.112], [3.885, 6.888, 9.707], [2.977, 3.018, 7.304], [0.826, 1.033, 0.004], [0.687, 5.992, 11.649], [0.289, 4.188, 8.17], [10.286, 11.681, 10.534], [0.654, 4.606, 5.195], [9.956, 6.042, 10.078], [5.146, 7.25, 6.437], [1.716, 3.525, 10.703], [10.706, 3.174, 10.92], [2.267, 3.496, 2.71], [8.447, 4.363, 0.737], [10.965, 8.835, 11.352], [2.574, 4.623, 10.1], [9.8, 7.118, 1.443], [2.31, 8.114, 11.563], [9.353, 3.901, 6.21], [5.32, 8.513, 0.457]], "H": [[2.366, 8.615, 7.462], [11.569, 11.159, 6.722], [4.121, 9.593, 8.784], [8.34, 2.7, 9.001], [2.502, 2.736, 3.465], [7.953, 7.711, 3.606], [2.76, 0.216, 7.291], [9.734, 9.032, 8.327], [5.372, 2.652, 2.331], [3.33, 11.145, 0.042], [0.983, 0.185, 0.685], [3.49, 1.954, 0.479], [10.914, 10.6, 2.837], [5.413, 8.301, 6.577], [11.516, 8.515, 5.918], [9.72, 0.621, 7.707], [7.835, 0.083, 2.614], [8.619, 1.112, 5.263], [1.974, 2.956, 1.809], [8.084, 9.481, 8.659]], "N": [[6.777, 6.216, 1.771], [5.451, 2.833, 5.467], [9.116, 3.223, 3.691], [7.82, 7.352, 11.151], [9.643, 1.508, 1.396], [5.334, 7.388, 3.402], [10.008, 5.949, 4.229], [1.431, 10.465, 10.042], [2.942, 8.006, 4.565], [11.07, 1.941, 5.908], [10.248, 6.099, 7.237], [11.142, 4.291, 2.054], [0.811, 7.04, 8.865], [3.093, 1.029, 9.739], [4.158, 9.832, 9.77], [10.122, 10.37, 2.254]], "Si": [[0.839, 4.533, 3.305], [1.945, 6.726, 1.134], [11.113, 0.787, 7.233], [4.27, 6.332, 7.908], [4.153, 5.367, 10.891], [10.641, 1.411, 11.636], [6.521, 4.437, 0.935], [4.273, 7.016, 4.725], [8.936, 11.524, 1.666], [7.03, 8.771, 0.114], [6.51, 6.022, 6.72], [9.449, 2.324, 5.236], [9.263, 4.272, 10.657], [8.259, 6.307, 0.817], [8.89, 4.919, 7.69], [10.829, 6.955, 11.461], [5.132, 7.171, 1.657], [1.59, 7.372, 7.301], [9.596, 10.05, 10.577], [0.328, 0.12, 10.07], [11.036, 6.099, 5.666], [11.317, 3.6, 6.445], [0.312, 4.2, 0.141], [5.625, 4.103, 4.381], [9.884, 9.03, 1.192], [2.538, 4.688, 5.714], [8.541, 7.215, 9.535], [9.526, 3.224, 1.995], [2.407, 1.385, 8.135], [4.071, 8.406, 10.799], [2.403, 1.891, 11.172], [3.789, 4.596, 2.568], [1.94, 6.536, 10.182], [0.245, 2.961, 9.51], [2.207, 4.418, 8.278], [8.806, 4.697, 4.64], [6.637, 4.725, 9.247], [0.994, 9.155, 11.001], [6.89, 6.695, 3.517], [4.719, 3.348, 6.846], [1.465, 7.468, 4.301], [11.213, 5.882, 8.652], [3.1, 11.068, 10.28], [10.751, 6.134, 2.641]]}}, "structure_relaxed_by_dft": {"cubic_cell_side_angstrom": 11.693, "positions_angstrom": {"C": [[3.684, 5.934, 1.203], [5.829, 4.69, 10.946], [3.89, 5.139, 4.431], [0.907, 6.481, 2.842], [8.389, 9.987, 0.435], [0.576, 1.302, 8.609], [0.367, 7.604, 5.803], [8.281, 3.774, 9.133], [7.608, 6.209, 8.236], [7.053, 5.39, 4.822], [5.507, 3.753, 2.456], [5.446, 4.784, 7.743], [2.619, 5.85, 7.165], [8.969, 9.014, 9.114], [3.87, 6.897, 9.697], [2.974, 3.032, 7.325], [0.824, 1.036, 11.683], [0.667, 5.994, 11.646], [0.278, 4.192, 8.186], [10.275, 11.686, 10.534], [0.648, 4.626, 5.201], [9.947, 6.034, 10.084], [5.135, 7.25, 6.431], [1.708, 3.533, 10.714], [10.69, 3.168, 10.915], [2.257, 3.497, 2.71], [8.448, 4.372, 0.74], [10.961, 8.836, 11.342], [2.558, 4.646, 10.127], [9.787, 7.112, 1.434], [2.303, 8.107, 11.56], [9.351, 3.91, 6.206], [5.316, 8.503, 0.453]], "H": [[2.365, 8.629, 7.447], [0.327, 11.256, 6.537], [4.099, 9.589, 8.785], [8.304, 2.682, 9.028], [2.506, 2.748, 3.477], [7.954, 7.742, 3.592], [2.797, 0.22, 7.312], [9.737, 9.039, 8.326], [5.374, 2.664, 2.358], [3.328, 11.144, 0.06], [0.978, 0.19, 0.676], [3.475, 1.951, 0.529], [10.905, 10.551, 2.88], [5.4, 8.308, 6.547], [11.47, 8.522, 5.915], [9.941, 0.189, 7.541], [7.827, 0.085, 2.632], [8.612, 1.099, 5.268], [1.967, 2.941, 1.814], [8.075, 9.473, 8.664]], "N": [[6.773, 6.226, 1.769], [5.455, 2.855, 5.494], [9.105, 3.239, 3.695], [7.821, 7.36, 11.145], [9.633, 1.506, 1.396], [5.31, 7.38, 3.398], [10.003, 5.958, 4.226], [1.434, 10.465, 10.035], [2.916, 8.001, 4.601], [11.039, 1.965, 5.936], [10.24, 6.075, 7.242], [11.129, 4.297, 2.047], [0.79, 7.064, 8.869], [3.11, 1.044, 9.765], [4.164, 9.841, 9.769], [10.123, 10.349, 2.27]], "Si": [[0.829, 4.53, 3.307], [1.938, 6.726, 1.136], [11.272, 0.709, 7.132], [4.262, 6.34, 7.911], [4.142, 5.376, 10.896], [10.637, 1.408, 11.642], [6.512, 4.447, 0.943], [4.253, 7.017, 4.725], [8.928, 11.508, 1.684], [7.027, 8.776, 0.111], [6.509, 6.029, 6.703], [9.426, 2.328, 5.241], [9.244, 4.265, 10.652], [8.254, 6.298, 0.806], [8.879, 4.897, 7.696], [10.821, 6.958, 11.462], [5.113, 7.168, 1.65], [1.576, 7.388, 7.305], [9.6, 10.047, 10.573], [0.325, 0.121, 10.064], [11.024, 6.104, 5.664], [11.32, 3.614, 6.455], [0.282, 4.209, 0.145], [5.616, 4.118, 4.4], [9.888, 9.017, 1.189], [2.53, 4.71, 5.715], [8.547, 7.209, 9.525], [9.503, 3.224, 1.995], [2.43, 1.39, 8.153], [4.065, 8.405, 10.802], [2.406, 1.907, 11.194], [3.783, 4.602, 2.563], [1.928, 6.543, 10.188], [0.238, 2.944, 9.512], [2.195, 4.433, 8.3], [8.797, 4.716, 4.645], [6.628, 4.75, 9.246], [0.99, 9.147, 10.979], [6.881, 6.723, 3.52], [4.72, 3.363, 6.869], [1.445, 7.464, 4.312], [11.209, 5.888, 8.666], [3.109, 11.077, 10.289], [10.741, 6.135, 2.636]]}}, "run_times": ["melt and quenches on learned NEPs in LAMMPS, and an anneal on PET-MAD-S 1.6, 6 runs (112 to 113 atoms): 3,491 to 5,198 s each on 4 vCPUs (AMD EPYC, Intel Xeon).", "r²SCAN+rVV10 relaxation in VASP, 4 runs (112 to 113 atoms): 765 to 1,805 s each on 16 vCPUs (AMD EPYC, Intel Xeon).", "r²SCAN response to a field in VASP, with no result: 107 s on 16 vCPUs (AMD EPYC).", "r²SCAN+rVV10 elastic constants in VASP, 4 runs (112 to 113 atoms): 1,155 to 2,161 s each on 16 vCPUs (AMD EPYC, Intel Xeon).", "HSE06 levels in VASP, 3 runs (113 atoms): 103 to 152 s each on 16 vCPUs (AMD EPYC, Intel Xeon).", "r²SCAN optical spectrum in VASP, 3 runs (113 atoms): 536 to 656 s each on 16 vCPUs (AMD EPYC).", "r²SCAN response to a field in VASP, 2 runs (113 atoms): 2,469 to 2,622 s each on 16 vCPUs (AMD EPYC).", "r²SCAN response to a field in VASP (again, by damped steps, as the Born charges had missed their sum rule), 2 runs (113 atoms): 3,245 to 3,361 s each on 16 vCPUs (AMD EPYC).", "r²SCAN+rVV10 force constants in VASP, 2 runs (113 atoms): 1,372 to 2,251 s each on 16 vCPUs (AMD EPYC)."]}